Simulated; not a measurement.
{"formula": "ZnAlON", "space_group": "Pmc2_1", "property": "Seebeck coefficient against doping and temperature", "of": {"carriers": "holes"}, "method": {"name": "Boltzmann equation at a constant relaxation time, on r²SCAN's bands with spin–orbit coupling", "program": "The DFT code and BoltzTraP2 26.3.1"}, "notes": ["BoltzTraP2 interpolated the bands from 284 k-points that symmetry leaves distinct, and misses further points near the edges by about 1 meV.", "Each mass is that of one parabolic band with as many holes and the same conductivity or Seebeck coefficient.", "The values without an axis are for grains of all orientations side by side.", "While one sign of carrier conducts, the coefficient depends on how the relaxation time changes with energy, and not on its length. The second set of values has scattering in proportion to the density of states, which in doped crystals missed measurements by more, nearly always falling short, and sometimes had the wrong sign.", "Doping only moves the Fermi level in the static crystal's bands, which is crude at 10²¹ per cm³. Phonon drag and polarons are left out, and whether the crystal can be so doped or so heated isn't calculated.", "The remaining notes are on the crystal's structure and ground state.", "The gap of an oxide of Zn, Cd, In or tetravalent Sn in r²SCAN is often half the real one."], "caution": "Some of these results are doubtful; see the notes after them.", "values": {"net_doping_per_cm3": [1e+18, 1e+19, 1e+20, 1e+21], "seebeck_coefficient_microvolt_per_K": {"300 K": [565, 371, 205, 79], "600 K": [698, 500, 308, 137], "900 K": [761, 562, 366, 182]}, "seebeck_coefficient_with_scattering_by_density_of_states_microvolt_per_K": {"300 K": [452, 257, 94, 37], "600 K": [584, 387, 201, 67], "900 K": [662, 464, 270, 102]}, "seebeck_coefficient_by_axis_microvolt_per_K": {"a": {"300 K": [562, 368, 202, 81], "600 K": [699, 502, 310, 144], "900 K": [768, 569, 373, 191]}, "b": {"300 K": [536, 341, 174, 68], "600 K": [666, 468, 277, 116], "900 K": [731, 533, 337, 156]}, "c": {"300 K": [606, 412, 238, 85], "600 K": [721, 523, 328, 144], "900 K": [775, 576, 379, 190]}}, "conductivity_over_relaxation_time_1e18_per_ohm_m_s": {"300 K": [0.026, 0.26, 2.5, 21], "600 K": [0.022, 0.22, 2.1, 19], "900 K": [0.017, 0.17, 1.7, 15]}, "conductivity_over_relaxation_time_by_axis_1e18_per_ohm_m_s": {"a": {"300 K": [0.019, 0.19, 1.8, 15], "600 K": [0.016, 0.16, 1.5, 13], "900 K": [0.013, 0.13, 1.2, 11]}, "b": {"300 K": [0.033, 0.32, 2.8, 18], "600 K": [0.021, 0.21, 2.0, 15], "900 K": [0.015, 0.15, 1.4, 11]}, "c": {"300 K": [0.026, 0.26, 2.8, 32], "600 K": [0.028, 0.28, 2.8, 27], "900 K": [0.024, 0.24, 2.4, 22]}}, "fermi_level_below_the_valence_band_top_eV": {"300 K": [-0.09, -0.03, 0.04, 0.16], "600 K": [-0.27, -0.15, -0.02, 0.13], "900 K": [-0.48, -0.3, -0.12, 0.09]}, "conductivity_mass_in_electron_masses": {"300 K": [1.1, 1.1, 1.1, 1.3], "600 K": [1.3, 1.3, 1.3, 1.5], "900 K": [1.6, 1.6, 1.7, 1.9]}, "seebeck_mass_in_electron_masses": {"300 K": [1.7, 1.8, 2.2, 2.8], "600 K": [2.4, 2.4, 2.5, 2.7], "900 K": [2.6, 2.6, 2.7, 2.7]}, "highest_power_factor_over_relaxation_time_1e10_W_per_m_K2_s": {"300 K": 15, "600 K": 35, "900 K": 49}, "doping_at_that_power_factor_per_cm3": {"300 K": 5e+20, "600 K": 8e+20, "900 K": 1e+21}, "seebeck_coefficient_at_that_power_factor_microvolt_per_K": {"300 K": 113, "600 K": 155, "900 K": 182}, "gap_of_these_bands_eV": 2.48}, "structure": {"cell": {"a": 3.146, "b": 5.514, "c": 5.084}, "sites": [["Zn", "2a", 0, 0.1504, 0], ["Al", "2b", 0.5, 0.3352, 0.4872], ["O", "2b", 0.5, 0.3609, 0.8456], ["N", "2a", 0, 0.1899, 0.3849]], "relaxed_in": "r²SCAN", "starting_structure": "a calculated one from the Open Quantum Materials Database"}, "ground_state": {"method": "r²SCAN", "program": "dft", "energy_above_hull_meV_per_atom": 0, "magnetic_order": "none"}, "notes_on_the_results": {"notes": ["The bands have a gap of 2.48 eV, against a gap of 2.48 eV without spin–orbit coupling.", "Within 0.3 eV of their top, the valence bands have maxima at the zone-boundary point k = (0.5, 0.5, 0) (one valley) and at a point near k = (0.5, 0, 0.38) (2 valleys, 0.06 eV lower). Here k is in the reciprocal axes of the conventional cell. Valleys with a barrier of under 15 meV between them count as one.", "The highest power factor is sought among the dopings of 10¹⁷ to 10²¹ per cm³ that give the coefficient the carriers' own sign, and leave the Fermi level within 0.5 eV of the gap. At 900 K it is still rising at one of those limits."], "on_the_method": {"known_error": "In our only tests with gaps over 1 eV in r²SCAN, on three oxides and TiCoSb, whose gaps reach 2.2 eV, it fell short of all 14 measured coefficients, typically by a third."}}, "run_times": {"this_property": ["r²SCAN+SOC single point with band energies, 3 runs (8 atoms, 108 k-points): from 10 s (bands at 90 k-points) to 16 s (bands at 134 k-points) on 16 vCPUs (AMD EPYC), summing to 39 s.", "BoltzTraP2, band interpolation and Boltzmann transport (8 atoms, 10 bands, 284 irreducible k-points): 8 s on 4 vCPUs (Intel Xeon).", "BoltzTraP2, band interpolation and search for valleys (8 atoms, 10 bands, 284 irreducible k-points): 4 s on 4 vCPUs (Intel Xeon).", "Together these used 11 vCPU-minutes."]}}